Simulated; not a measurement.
{"formula": "Li2EuPb", "space_group": "Fm-3m", "property": "band gap", "method": {"name": "HSE06, without phonons or spin–orbit coupling", "program": "dft", "known_error": "In our tests HSE06 closed several narrow gaps, of up to 0.3 eV, and an optical one of 0.75 eV. A zero can also be false where the real crystal has a lower symmetry."}, "notes": ["The remaining notes are on the crystal's structure and ground state.", "r²SCAN puts Eu's filled 4f levels too high, which narrows the gap of a compound of divalent Eu or closes it, and its volume can be 5% too small.", "r²SCAN can choose the wrong magnetic order in a metal."], "structure": {"cell": {"a": 7.119}, "sites": [["Li", "8c", 0.25, 0.25, 0.25], ["Eu", "4a", 0, 0, 0], ["Pb", "4b", 0.5, 0.5, 0.5]], "relaxed_in": "r²SCAN", "starting_structure": "a calculated one from the Alexandria database"}, "values": {"band_gap_eV": 0.0}, "ground_state": {"method": "r²SCAN", "program": "dft", "energy_above_hull_meV_per_atom": 0, "band_gap_eV": 0.0, "band_gap_with_spin_orbit_eV": 0.0, "magnetic_order": "antiferromagnetic"}, "notes_on_the_results": {"notes": ["The valence and conduction bands overlap, by at least 0.31 eV.", "The remaining notes are on the crystal's structure and ground state.", "Spin–orbit coupling takes the ground state's density of states at the Fermi level from 0.13 to 0.18 per eV per atom."]}, "run_times": {"this_property": ["HSE06 single point with band energies, 2 runs (8 atoms, 108 k-points, bands at 5 k-points, spin-polarised): 36 to 64 s each on 16 vCPUs (Intel Xeon).", "PBEsol+U single point, 2 runs (8 atoms, 16 k-points, spin-polarised): 7 s each on 4 vCPUs (Intel Xeon).", "PBEsol+U search for the lowest filling of the orbitals (8 atoms, 16 k-points, spin-polarised, light settings): 12 s on 4 vCPUs (Intel Xeon).", "Together these used 28 vCPU-minutes."]}}